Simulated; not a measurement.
{"formula": "C4H8N2O6U", "space_group": "C2/c", "property": "infrared spectrum", "method": {"name": "r²SCAN+rVV10, from the harmonic vibrations at Γ and the Born charges, with the response to a field in r²SCAN", "program": "dft", "known_error": "In our tests of r²SCAN on 200 measured infrared and Raman lines of 41 crystals, half of the frequencies were within 1.6% and nine in ten within 7%, soft ones worst, but no intensity was compared with a measurement."}, "notes": ["By symmetry, the optical modes are 30Ag + 30Bg, seen in Raman spectra alone; and 32Au + 31Bu, seen in infrared spectra alone.", "Only a few kinds of bond are examined in naming a mode's motion, so it may also stretch others.", "The lines are at their harmonic, transverse frequencies. Stability away from Γ wasn't calculated. Intensities are areas, averaged over directions and for a mole of the formula as it's written. A relative one has the largest as 100, and is null where symmetry forbids the line. Brackets give the direction of the field that is absorbed. Only the main shares of the kinetic energy are given.", "In our test on UO₂F₂, two programs' U–O stretches differed by 5 to 7%.", "Harmonic stretches of bonds to H lie several per cent above the real ones.", "The values leave out spin–orbit coupling.", "The remaining notes are on the crystal's structure and ground state.", "The gap in r²SCAN+rVV10 is typically 20 to 30% too narrow, by our tests.", "With spin–orbit coupling a gap in r²SCAN+rVV10 is usually too narrow, so it needn't be nearer the real one than the gap without."], "structure": {"cell": {"a": 12.779, "b": 7.357, "c": 8.92, "beta": 103.95}, "sites": [["N", "8f", 0.2018, 0.0314, 0.3039], ["H", "8f", 0.0961, 0.5447, 0.1735], ["H", "8f", 0.1006, 0.3555, 0.2988], ["H", "8f", 0.1225, 0.4225, 0.8762], ["H", "8f", 0.241, 0.0939, 0.4037], ["U", "4a", 0, 0, 0], ["C", "8f", 0.1362, 0.4875, 0.2852], ["C", "8f", 0.2461, 0.0336, 0.6975], ["O", "8f", 0.0384, 0.2332, 1.0065], ["O", "8f", 0.0935, 0.0208, 0.2826], ["O", "8f", 0.1849, 0.1098, 0.5799]], "relaxed_in": "r²SCAN+rVV10", "starting_structure": "a measured one from the Crystallography Open Database"}, "values": {"infrared_active_lines": 63, "strongest_line_cm-1": 3407, "its_intensity_km_per_mol": 1213, "total_intensity_km_per_mol": 7599, "highest_polar_longitudinal_frequency_cm-1": 3422, "lines": [{"frequency_cm-1": 71, "symmetry": "Au (∥ b)", "relative_intensity": 0, "raman_active": false, "kinetic_energy": "U 62%, O 22%"}, {"frequency_cm-1": 78, "symmetry": "Bu (⊥ b)", "relative_intensity": 0, "raman_active": false, "kinetic_energy": "U 82%, O 16%"}, {"frequency_cm-1": 80, "symmetry": "Ag", "relative_intensity": null, "raman_active": true, "kinetic_energy": "O 63%, N 17%, C 16%", "motion": "shifts C₂H₄O₂N groups"}, {"frequency_cm-1": 85, "symmetry": "Bg", "relative_intensity": null, "raman_active": true, "kinetic_energy": "O 70%, C 23%"}, {"frequency_cm-1": 97, "symmetry": "Ag", "relative_intensity": null, "raman_active": true, "kinetic_energy": "O 51%, C 39%"}, {"frequency_cm-1": 104, "symmetry": "Bu (⊥ b)", "relative_intensity": 3, "raman_active": false, "kinetic_energy": "O 55%, N 24%", "motion": "shifts C₂H₄O₂N groups"}, {"frequency_cm-1": 114, "symmetry": "Ag", "relative_intensity": null, "raman_active": true, "kinetic_energy": "C 34%, N 29%, O 20%", "motion": "shifts C₂H₄O₂N groups"}, {"frequency_cm-1": 115, "symmetry": "Au (∥ b)", "relative_intensity": 0, "raman_active": false, "kinetic_energy": "U 67%"}, {"frequency_cm-1": 120, "symmetry": "Au (∥ b)", "relative_intensity": 0, "raman_active": false, "kinetic_energy": "U 52%, C 21%, O 20%"}, {"frequency_cm-1": 122, "symmetry": "Bu (⊥ b)", "relative_intensity": 3, "raman_active": false, "kinetic_energy": "C 26%, U 26%, N 22%"}, {"frequency_cm-1": 123, "symmetry": "Bg", "relative_intensity": null, "raman_active": true, "kinetic_energy": "O 52%, N 34%", "motion": "turns C₂H₄O₂N groups"}, {"frequency_cm-1": 132, "symmetry": "Ag", "relative_intensity": null, "raman_active": true, "kinetic_energy": "O 57%, C 26%"}, {"frequency_cm-1": 139, "symmetry": "Bu (⊥ b)", "relative_intensity": 2, "raman_active": false, "kinetic_energy": "C 57%, O 23%", "motion": "turns C₂H₄O₂N groups"}, {"frequency_cm-1": 141, "symmetry": "Au (∥ b)", "relative_intensity": 2, "raman_active": false, "kinetic_energy": "N 30%, O 27%, C 25%", "motion": "turns C₂H₄O₂N groups"}, {"frequency_cm-1": 143, "symmetry": "Bg", "relative_intensity": null, "raman_active": true, "kinetic_energy": "C 41%, N 23%, O 23%"}, {"frequency_cm-1": 161, "symmetry": "Bg", "relative_intensity": null, "raman_active": true, "kinetic_energy": "C 64%, H 21%", "motion": "turns C₂H₄O₂N groups"}, {"frequency_cm-1": 166, "symmetry": "Au (∥ b)", "relative_intensity": 0, "raman_active": false, "kinetic_energy": "C 34%, H 26%, O 25%", "motion": "turns C₂H₄O₂N groups"}, {"frequency_cm-1": 181, "symmetry": "Bu (⊥ b)", "relative_intensity": 8, "raman_active": false, "kinetic_energy": "H 39%, C 29%, O 21%"}, {"frequency_cm-1": 184, "symmetry": "Ag", "relative_intensity": null, "raman_active": true, "kinetic_energy": "O 54%, H 40%"}, {"frequency_cm-1": 188, "symmetry": "Bg", "relative_intensity": null, "raman_active": true, "kinetic_energy": "O 39%, H 30%, C 20%"}, {"frequency_cm-1": 189, "symmetry": "Bu (⊥ b)", "relative_intensity": 4, "raman_active": false, "kinetic_energy": "O 41%, H 29%"}, {"frequency_cm-1": 193, "symmetry": "Au (∥ b)", "relative_intensity": 3, "raman_active": false, "kinetic_energy": "O 52%, H 29%"}, {"frequency_cm-1": 195, "symmetry": "Ag", "relative_intensity": null, "raman_active": true, "kinetic_energy": "H 47%, O 39%"}, {"frequency_cm-1": 204, "symmetry": "Bu (⊥ b)", "relative_intensity": 9, "raman_active": false, "kinetic_energy": "O 44%, H 31%"}, {"frequency_cm-1": 206, "symmetry": "Au (∥ b)", "relative_intensity": 1, "raman_active": false, "kinetic_energy": "H 43%, O 37%"}, {"frequency_cm-1": 209, "symmetry": "Bg", "relative_intensity": null, "raman_active": true, "kinetic_energy": "O 68%, H 28%"}, {"frequency_cm-1": 212, "symmetry": "Bg", "relative_intensity": null, "raman_active": true, "kinetic_energy": "O 65%, H 31%"}, {"frequency_cm-1": 220, "symmetry": "Bg", "relative_intensity": null, "raman_active": true, "kinetic_energy": "O 70%"}, {"frequency_cm-1": 226, "symmetry": "Bu (⊥ b)", "relative_intensity": 1, "raman_active": false, "kinetic_energy": "O 73%", "motion": "turns C₂H₄O₂N groups"}, {"frequency_cm-1": 227, "symmetry": "Au (∥ b)", "relative_intensity": 0, "raman_active": false, "kinetic_energy": "C 33%, O 31%, H 22%", "motion": "shifts C₂H₄O₂N groups"}, {"frequency_cm-1": 238, "symmetry": "Ag", "relative_intensity": null, "raman_active": true, "kinetic_energy": "O 58%, C 20%", "motion": "turns C₂H₄O₂N groups"}, {"frequency_cm-1": 239, "symmetry": "Au (∥ b)", "relative_intensity": 0, "raman_active": false, "kinetic_energy": "O 70%, U 17%"}, {"frequency_cm-1": 245, "symmetry": "Bu (⊥ b)", "relative_intensity": 13, "raman_active": false, "kinetic_energy": "O 64%"}, {"frequency_cm-1": 250, "symmetry": "Ag", "relative_intensity": null, "raman_active": true, "kinetic_energy": "O 42%, N 23%, H 20%"}, {"frequency_cm-1": 268, "symmetry": "Bu (⊥ b)", "relative_intensity": 22, "raman_active": false, "kinetic_energy": "O 62%, U 25%"}, {"frequency_cm-1": 270, "symmetry": "Ag", "relative_intensity": null, "raman_active": true, "kinetic_energy": "O 45%, C 32%, N 16%", "motion": "shifts C₂H₄O₂N groups"}, {"frequency_cm-1": 277, "symmetry": "Au (∥ b)", "relative_intensity": 0, "raman_active": false, "kinetic_energy": "O 81%"}, {"frequency_cm-1": 281, "symmetry": "Bg", "relative_intensity": null, "raman_active": true, "kinetic_energy": "O 42%, C 22%, N 19%"}, {"frequency_cm-1": 295, "symmetry": "Au (∥ b)", "relative_intensity": 1, "raman_active": false, "kinetic_energy": "O 57%, N 17%"}, {"frequency_cm-1": 324, "symmetry": "Bu (⊥ b)", "relative_intensity": 0, "raman_active": false, "kinetic_energy": "O 60%, N 16%", "motion": "bends C₂H₄O₂N groups"}, {"frequency_cm-1": 334, "symmetry": "Au (∥ b)", "relative_intensity": 0, "raman_active": false, "kinetic_energy": "O 65%, N 18%", "motion": "bends C₂H₄O₂N groups"}, {"frequency_cm-1": 336, "symmetry": "Ag", "relative_intensity": null, "raman_active": true, "kinetic_energy": "O 66%, N 16%", "motion": "bends C₂H₄O₂N groups"}, {"frequency_cm-1": 337, "symmetry": "Bg", "relative_intensity": null, "raman_active": true, "kinetic_energy": "O 70%, N 17%"}, {"frequency_cm-1": 411, "symmetry": "Bu (⊥ b)", "relative_intensity": 18, "raman_active": false, "kinetic_energy": "O 58%, C 20%, H 17%", "motion": "bends C₂H₄O₂N groups"}, {"frequency_cm-1": 420, "symmetry": "Ag", "relative_intensity": null, "raman_active": true, "kinetic_energy": "O 63%, C 17%, H 16%", "motion": "bends C₂H₄O₂N groups"}, {"frequency_cm-1": 426, "symmetry": "Bg", "relative_intensity": null, "raman_active": true, "kinetic_energy": "O 45%, C 25%, H 22%", "motion": "bends C₂H₄O₂N groups"}, {"frequency_cm-1": 430, "symmetry": "Au (∥ b)", "relative_intensity": 0, "raman_active": false, "kinetic_energy": "O 53%, C 22%, H 16%", "motion": "bends C₂H₄O₂N groups"}, {"frequency_cm-1": 485, "symmetry": "Bu (⊥ b)", "relative_intensity": 12, "raman_active": false, "kinetic_energy": "O 79%", "motion": "bends C₂H₄O₂N groups"}, {"frequency_cm-1": 491, "symmetry": "Au (∥ b)", "relative_intensity": 0, "raman_active": false, "kinetic_energy": "O 72%", "motion": "bends C₂H₄O₂N groups"}, {"frequency_cm-1": 508, "symmetry": "Ag", "relative_intensity": null, "raman_active": true, "kinetic_energy": "O 76%", "motion": "bends C₂H₄O₂N groups"}, {"frequency_cm-1": 517, "symmetry": "Bg", "relative_intensity": null, "raman_active": true, "kinetic_energy": "O 88%", "motion": "bends C₂H₄O₂N groups"}, {"frequency_cm-1": 579, "symmetry": "Ag", "relative_intensity": null, "raman_active": true, "kinetic_energy": "C 41%, H 29%, N 22%", "motion": "bends C₂H₄O₂N groups"}, {"frequency_cm-1": 589, "symmetry": "Au (∥ b)", "relative_intensity": 8, "raman_active": false, "kinetic_energy": "C 43%, H 26%, N 20%", "motion": "bends C₂H₄O₂N groups"}, {"frequency_cm-1": 591, "symmetry": "Bu (⊥ b)", "relative_intensity": 7, "raman_active": false, "kinetic_energy": "C 44%, H 26%, N 19%", "motion": "bends C₂H₄O₂N groups"}, {"frequency_cm-1": 600, "symmetry": "Bg", "relative_intensity": null, "raman_active": true, "kinetic_energy": "C 44%, H 24%, N 18%", "motion": "bends C₂H₄O₂N groups"}, {"frequency_cm-1": 674, "symmetry": "Bg", "relative_intensity": null, "raman_active": true, "kinetic_energy": "H 50%, C 27%, O 18%", "motion": "bends C₂H₄O₂N groups"}, {"frequency_cm-1": 684, "symmetry": "Bu (⊥ b)", "relative_intensity": 22, "raman_active": false, "kinetic_energy": "C 45%, O 33%", "motion": "bends C₂H₄O₂N groups"}, {"frequency_cm-1": 687, "symmetry": "Au (∥ b)", "relative_intensity": 8, "raman_active": false, "kinetic_energy": "C 35%, H 32%, O 25%", "motion": "bends C₂H₄O₂N groups"}, {"frequency_cm-1": 693, "symmetry": "Ag", "relative_intensity": null, "raman_active": true, "kinetic_energy": "H 55%, C 23%, O 18%", "motion": "bends C₂H₄O₂N groups"}, {"frequency_cm-1": 695, "symmetry": "Bu (⊥ b)", "relative_intensity": 32, "raman_active": false, "kinetic_energy": "H 83%", "motion": "bends C₂H₄O₂N groups"}, {"frequency_cm-1": 698, "symmetry": "Bg", "relative_intensity": null, "raman_active": true, "kinetic_energy": "H 53%, C 24%, O 19%", "motion": "bends C₂H₄O₂N groups"}, {"frequency_cm-1": 705, "symmetry": "Ag", "relative_intensity": null, "raman_active": true, "kinetic_energy": "H 34%, C 32%, O 27%", "motion": "bends C₂H₄O₂N groups"}, {"frequency_cm-1": 734, "symmetry": "Au (∥ b)", "relative_intensity": 13, "raman_active": false, "kinetic_energy": "H 64%, C 16%, O 16%", "motion": "bends C₂H₄O₂N groups"}, {"frequency_cm-1": 831, "symmetry": "Bg", "relative_intensity": null, "raman_active": true, "kinetic_energy": "O 100%", "motion": "stretches U–O"}, {"frequency_cm-1": 839, "symmetry": "Ag", "relative_intensity": null, "raman_active": true, "kinetic_energy": "O 99%", "motion": "stretches U–O"}, {"frequency_cm-1": 904, "symmetry": "Bu (⊥ b)", "relative_intensity": 9, "raman_active": false, "kinetic_energy": "O 86%", "motion": "stretches U–O"}, {"frequency_cm-1": 909, "symmetry": "Au (∥ b)", "relative_intensity": 63, "raman_active": false, "kinetic_energy": "O 87%", "motion": "stretches U–O"}, {"frequency_cm-1": 995, "symmetry": "Au (∥ b)", "relative_intensity": 0, "raman_active": false, "kinetic_energy": "N 38%, H 33%, O 16%", "motion": "bends C₂H₄O₂N groups"}, {"frequency_cm-1": 998, "symmetry": "Bg", "relative_intensity": null, "raman_active": true, "kinetic_energy": "N 40%, H 33%, O 15%", "motion": "bends C₂H₄O₂N groups"}, {"frequency_cm-1": 1008, "symmetry": "Bu (⊥ b)", "relative_intensity": 1, "raman_active": false, "kinetic_energy": "H 46%, N 29%", "motion": "bends C₂H₄O₂N groups"}, {"frequency_cm-1": 1008, "symmetry": "Ag", "relative_intensity": null, "raman_active": true, "kinetic_energy": "H 52%, N 23%, C 17%", "motion": "bends C₂H₄O₂N groups"}, {"frequency_cm-1": 1020, "symmetry": "Au (∥ b)", "relative_intensity": 2, "raman_active": false, "kinetic_energy": "H 38%, O 29%, C 27%", "motion": "bends C₂H₄O₂N groups"}, {"frequency_cm-1": 1020, "symmetry": "Bu (⊥ b)", "relative_intensity": 25, "raman_active": false, "kinetic_energy": "O 37%, C 25%, H 23%"}, {"frequency_cm-1": 1021, "symmetry": "Ag", "relative_intensity": null, "raman_active": true, "kinetic_energy": "O 39%, C 24%, N 19%"}, {"frequency_cm-1": 1024, "symmetry": "Bg", "relative_intensity": null, "raman_active": true, "kinetic_energy": "H 36%, O 30%, C 27%", "motion": "bends C₂H₄O₂N groups"}, {"frequency_cm-1": 1046, "symmetry": "Bg", "relative_intensity": null, "raman_active": true, "kinetic_energy": "H 59%, C 39%", "motion": "bends C₂H₄O₂N groups"}, {"frequency_cm-1": 1047, "symmetry": "Au (∥ b)", "relative_intensity": 1, "raman_active": false, "kinetic_energy": "H 59%, C 38%", "motion": "bends C₂H₄O₂N groups"}, {"frequency_cm-1": 1049, "symmetry": "Bu (⊥ b)", "relative_intensity": 0, "raman_active": false, "kinetic_energy": "H 58%, C 38%", "motion": "bends C₂H₄O₂N groups"}, {"frequency_cm-1": 1049, "symmetry": "Ag", "relative_intensity": null, "raman_active": true, "kinetic_energy": "H 60%, C 38%", "motion": "bends C₂H₄O₂N groups"}, {"frequency_cm-1": 1132, "symmetry": "Bg", "relative_intensity": null, "raman_active": true, "kinetic_energy": "N 40%, O 33%", "motion": "stretches N–O"}, {"frequency_cm-1": 1133, "symmetry": "Bu (⊥ b)", "relative_intensity": 33, "raman_active": false, "kinetic_energy": "N 40%, O 32%, H 16%", "motion": "stretches N–O"}, {"frequency_cm-1": 1136, "symmetry": "Au (∥ b)", "relative_intensity": 1, "raman_active": false, "kinetic_energy": "N 39%, O 37%", "motion": "stretches N–O"}, {"frequency_cm-1": 1139, "symmetry": "Ag", "relative_intensity": null, "raman_active": true, "kinetic_energy": "N 39%, O 38%", "motion": "stretches N–O"}, {"frequency_cm-1": 1285, "symmetry": "Bu (⊥ b)", "relative_intensity": 25, "raman_active": false, "kinetic_energy": "H 64%, C 28%", "motion": "bends C₂H₄O₂N groups"}, {"frequency_cm-1": 1295, "symmetry": "Ag", "relative_intensity": null, "raman_active": true, "kinetic_energy": "H 64%, C 28%", "motion": "bends C₂H₄O₂N groups"}, {"frequency_cm-1": 1316, "symmetry": "Bg", "relative_intensity": null, "raman_active": true, "kinetic_energy": "H 74%, C 21%", "motion": "bends C₂H₄O₂N groups"}, {"frequency_cm-1": 1330, "symmetry": "Au (∥ b)", "relative_intensity": 0, "raman_active": false, "kinetic_energy": "H 73%, C 22%", "motion": "bends C₂H₄O₂N groups"}, {"frequency_cm-1": 1397, "symmetry": "Bu (⊥ b)", "relative_intensity": 4, "raman_active": false, "kinetic_energy": "H 81%, C 18%", "motion": "bends C₂H₄O₂N groups"}, {"frequency_cm-1": 1397, "symmetry": "Bg", "relative_intensity": null, "raman_active": true, "kinetic_energy": "H 81%, C 18%", "motion": "bends C₂H₄O₂N groups"}, {"frequency_cm-1": 1404, "symmetry": "Au (∥ b)", "relative_intensity": 0, "raman_active": false, "kinetic_energy": "H 82%, C 16%", "motion": "bends C₂H₄O₂N groups"}, {"frequency_cm-1": 1406, "symmetry": "Ag", "relative_intensity": null, "raman_active": true, "kinetic_energy": "H 83%, C 16%", "motion": "bends C₂H₄O₂N groups"}, {"frequency_cm-1": 1446, "symmetry": "Bg", "relative_intensity": null, "raman_active": true, "kinetic_energy": "H 96%", "motion": "bends C₂H₄O₂N groups"}, {"frequency_cm-1": 1450, "symmetry": "Bu (⊥ b)", "relative_intensity": 5, "raman_active": false, "kinetic_energy": "H 95%", "motion": "bends C₂H₄O₂N groups"}, {"frequency_cm-1": 1451, "symmetry": "Au (∥ b)", "relative_intensity": 1, "raman_active": false, "kinetic_energy": "H 92%", "motion": "bends C₂H₄O₂N groups"}, {"frequency_cm-1": 1453, "symmetry": "Ag", "relative_intensity": null, "raman_active": true, "kinetic_energy": "H 95%", "motion": "bends C₂H₄O₂N groups"}, {"frequency_cm-1": 1458, "symmetry": "Au (∥ b)", "relative_intensity": 6, "raman_active": false, "kinetic_energy": "H 94%", "motion": "bends C₂H₄O₂N groups"}, {"frequency_cm-1": 1460, "symmetry": "Bg", "relative_intensity": null, "raman_active": true, "kinetic_energy": "H 92%", "motion": "bends C₂H₄O₂N groups"}, {"frequency_cm-1": 1461, "symmetry": "Bu (⊥ b)", "relative_intensity": 31, "raman_active": false, "kinetic_energy": "H 78%, C 16%", "motion": "bends C₂H₄O₂N groups"}, {"frequency_cm-1": 1467, "symmetry": "Ag", "relative_intensity": null, "raman_active": true, "kinetic_energy": "H 82%", "motion": "bends C₂H₄O₂N groups"}, {"frequency_cm-1": 1488, "symmetry": "Au (∥ b)", "relative_intensity": 6, "raman_active": false, "kinetic_energy": "C 64%, O 18%", "motion": "stretches C–O"}, {"frequency_cm-1": 1493, "symmetry": "Bg", "relative_intensity": null, "raman_active": true, "kinetic_energy": "C 61%, O 18%", "motion": "stretches C–O"}, {"frequency_cm-1": 1532, "symmetry": "Ag", "relative_intensity": null, "raman_active": true, "kinetic_energy": "C 50%, H 31%"}, {"frequency_cm-1": 1543, "symmetry": "Bu (⊥ b)", "relative_intensity": 25, "raman_active": false, "kinetic_energy": "C 44%, H 35%"}, {"frequency_cm-1": 1610, "symmetry": "Ag", "relative_intensity": null, "raman_active": true, "kinetic_energy": "C 52%, N 36%", "motion": "stretches C–N"}, {"frequency_cm-1": 1618, "symmetry": "Bu (⊥ b)", "relative_intensity": 56, "raman_active": false, "kinetic_energy": "C 54%, N 32%", "motion": "stretches C–N"}, {"frequency_cm-1": 1633, "symmetry": "Au (∥ b)", "relative_intensity": 6, "raman_active": false, "kinetic_energy": "C 52%, N 33%", "motion": "stretches C–N"}, {"frequency_cm-1": 1649, "symmetry": "Bg", "relative_intensity": null, "raman_active": true, "kinetic_energy": "C 55%, N 30%", "motion": "stretches C–N"}, {"frequency_cm-1": 3023, "symmetry": "Bu (⊥ b)", "relative_intensity": 5, "raman_active": false, "kinetic_energy": "H 97%", "motion": "stretches C–H symmetrically"}, {"frequency_cm-1": 3024, "symmetry": "Bg", "relative_intensity": null, "raman_active": true, "kinetic_energy": "H 97%", "motion": "stretches C–H symmetrically"}, {"frequency_cm-1": 3025, "symmetry": "Ag", "relative_intensity": null, "raman_active": true, "kinetic_energy": "H 97%", "motion": "stretches C–H symmetrically"}, {"frequency_cm-1": 3026, "symmetry": "Au (∥ b)", "relative_intensity": 1, "raman_active": false, "kinetic_energy": "H 97%", "motion": "stretches C–H symmetrically"}, {"frequency_cm-1": 3098, "symmetry": "Bg", "relative_intensity": null, "raman_active": true, "kinetic_energy": "H 91%", "motion": "stretches C–H antisymmetrically"}, {"frequency_cm-1": 3098, "symmetry": "Bu (⊥ b)", "relative_intensity": 2, "raman_active": false, "kinetic_energy": "H 91%", "motion": "stretches C–H antisymmetrically"}, {"frequency_cm-1": 3099, "symmetry": "Au (∥ b)", "relative_intensity": 4, "raman_active": false, "kinetic_energy": "H 91%", "motion": "stretches C–H antisymmetrically"}, {"frequency_cm-1": 3100, "symmetry": "Ag", "relative_intensity": null, "raman_active": true, "kinetic_energy": "H 91%", "motion": "stretches C–H antisymmetrically"}, {"frequency_cm-1": 3137, "symmetry": "Bg", "relative_intensity": null, "raman_active": true, "kinetic_energy": "H 91%", "motion": "stretches C–H antisymmetrically"}, {"frequency_cm-1": 3138, "symmetry": "Au (∥ b)", "relative_intensity": 0, "raman_active": false, "kinetic_energy": "H 91%", "motion": "stretches C–H antisymmetrically"}, {"frequency_cm-1": 3138, "symmetry": "Ag", "relative_intensity": null, "raman_active": true, "kinetic_energy": "H 91%", "motion": "stretches C–H antisymmetrically"}, {"frequency_cm-1": 3138, "symmetry": "Bu (⊥ b)", "relative_intensity": 0, "raman_active": false, "kinetic_energy": "H 91%", "motion": "stretches C–H antisymmetrically"}, {"frequency_cm-1": 3407, "symmetry": "Bu (⊥ b)", "relative_intensity": 100, "raman_active": false, "kinetic_energy": "H 93%", "motion": "stretches N–H"}, {"frequency_cm-1": 3412, "symmetry": "Ag", "relative_intensity": null, "raman_active": true, "kinetic_energy": "H 93%", "motion": "stretches N–H"}, {"frequency_cm-1": 3420, "symmetry": "Au (∥ b)", "relative_intensity": 15, "raman_active": false, "kinetic_energy": "H 92%", "motion": "stretches N–H"}, {"frequency_cm-1": 3431, "symmetry": "Bg", "relative_intensity": null, "raman_active": true, "kinetic_energy": "H 92%", "motion": "stretches N–H"}]}, "ground_state": {"method": "r²SCAN+rVV10", "program": "dft", "energy_above_hull_meV_per_atom": 283, "magnetic_order": "none"}, "notes_on_the_results": {"notes": ["The Born charges, as means over directions and each element's atoms, are −0.47 for N, 0.22 for H, 5.08 for U, 0.55 for C and −1.35 for O. A line's dipole needn't follow from the mean Born charges, since their principal values run from −1.44 to 0.36 for N, from −0.01 to 0.96 for H, from 4.07 to 5.97 for U, from −0.51 to 2.58 for C and from −2.48 to −0.38 for O."]}, "run_times": {"this_property": ["r²SCAN+rVV10 finite-difference Γ-point phonons with their ground state (42 atoms, 45 k-points): 1.9 h on 16 vCPUs (Intel Xeon).", "r²SCAN DFPT permittivity and Born charges with their ground state (42 atoms, 45 k-points, 96-point k-mesh for the field's response in a reduced basis): 12 min on 16 vCPUs (Intel Xeon).", "Together these used 34 vCPU-hours."]}}